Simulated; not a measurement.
{"film": "amorphous InGaZnO₄ of low density (5.24 g/cm³)", "defect": "one or two trapped holes", "series": "Trapped holes in amorphous InGaZnO₄ of low density (5.24 g/cm³), from site to site", "method": "Plane-wave PAW DFT in our DFT code, at the one k-point (¼, ¼, ¼) and at the film's own fixed lattice. r²SCAN found the structures, with the middle of a smooth cutoff at 330 eV in the searches and then at 540 eV. HSE06, DD-PBE0 and HISS are single points at those structures, at 510 eV. DD-PBE0 has 1/ε∞ = 0.307 of exact exchange, by the film's calculated ε∞, and HISS is a double range-separated hybrid. An even number of electrons was relaxed without spin, and then tested for a lower magnetic state in r²SCAN, but not in the hybrids. \"HSE06, relaxed\" is no single point, but has each structure converged again in HSE06. At each charge DFT relaxed starting structures about the site. Where a first round of those gave a form of the wanted sort, with an even number of electrons, a learned potential proposed more. The lowest form of that sort was taken, which needn't be the lowest in the cell. Where hops were searched, it then settled, step by step, into any lower minimum that it reaches with its charge kept, either over less than 0.2 eV or, if that minimum is no hop away, by a way no higher than its lowest hop. The film wasn't annealed about it. No atom comes or goes, and charge 0 is the perfect film. At +2 two O are bonded, as a peroxide. The first starts lay within about 3.5 Å of the chosen O, and were followed wherever they relaxed to. At +1 one hole is trapped, within 4.2 Å of the chosen O, and may lie on other atoms. A single hole counts as trapped if two atoms have at least 0.45 of its spin in r²SCAN, by Hirshfeld's moments. r²SCAN tends to spread a hole, and to distort the film too little about it. It may find none where a hybrid would, and the hybrids' single points may bind one too weakly. That, or a missed form, would make the correlation energy U too low. So a hole was also relaxed in HSE06 directly, with the metals pushed back from one O near the defect, and the spin set there. It began from r²SCAN's lowest minimum, or from the form with no hole, and r²SCAN's starts may include its result. In \"HSE06, relaxed\", levels and comparisons between sites take the lower of the two forms, unless that hole went over 4.2 Å away. Where it's over 0.1 eV the lower, those comparisons leave out the other methods' values that involve this charge, as a film's means always do. They leave out those values in every method where HSE06's hole didn't stay at the defect, and r²SCAN's lies over 0.2 eV above one that spread or went elsewhere. A formation energy has the Fermi level at the same method's conduction edge and has Kumagai and Oba's correction for a charge's images. A level (q/q′) is the Fermi level at which those charges' lowest forms tie. Unless they say otherwise, levels are counted from the same method's conduction edge in the perfect cell, with its atoms at rest, so a positive one is in the band. The valence edge is that cell's highest filled level, and a level under it means that the holes would rather be in the band. Two charges' forms may lie at different places, and what is calculated from both then includes the energy of that move. The edges are from a 2×2×2 mesh through Γ. Electrons that spread over more than a quarter of the atoms are the band's, and give no value. Atoms' charges and spins, lengths and harmonic wavenumbers are r²SCAN's, the last with all but the defect's own atoms held. A free energy adds the ideal gases, those atoms' modes and an O₂'s spin states, less the chosen O's three modes for each O of the film that those atoms include or replace, and no other change in the film's vibrations or edges. To see whether the glass itself had relaxed, each of r²SCAN's forms was undone and relaxed, which can miss a gain. A form one hop away wasn't, and may include one. It's the end of a hop that was recorded, and others may end lower. In, Ga and Zn count as bonded to O, F or N within 2.65, 2.35 and 2.5 Å, and to Cl within 0.35 more. Two anions are bonded within 2.1 Å, or 2.3 with Cl. A metal's count of O leaves out an added O₂. Its bond to O is broken or made if it passes that length by 0.15 Å on both sides. Coordinates are in Å from the middle of the defect's anions, or from the O that has most of a lone hole, as are a form's distances to the chosen site and to other forms. The film's change leaves out any atom that is added or taken out, with its bonds.", "film's_making": "The film is modelled by 8 cubic, periodic and stoichiometric cells of 168 atoms, with no surface and no hydrogen of their own. A learned potential cooled each from a melt, at 10 K/ps from 1,900 to 700 K, in a swollen box that it then released, which left it less dense, with wider voids. r²SCAN relaxed the cells to zero pressure, though a cube keeps a shear stress of about 1 GPa, and aged them: it put a vacancy (neutral, and +2) or a proton at each O, or a hydride beside each metal atom, relaxed, undid that and relaxed again, and kept any form that was over 0.04 eV lower with no O–O or metal–metal bond. A wider search can still find lower ones. A sputtered or ALD film isn't made so, and its structure may differ.", "known_errors": "At 30 sites of ten such defects in three compositions, r²SCAN's search was repeated with up to twice the starts and other random shakes. Of their 55 forms, 51 kept their energy within 0.05 eV. The other four differed by 0.3 to 0.5 eV (20 to 35% of r²SCAN's mean gap), two each way, so a search can miss a lower form. In cells four times as large, relaxed again in r²SCAN at the lower cutoff and with no new search, 55 formation energies moved by 0.13 eV, and 39 levels by 0.12 (root mean squares; both about 9% of that gap). Those of charged added O, of two holes and of two trapped electrons moved by up to 0.5. One lone hole spread further there. At the same structures, 16 r²SCAN levels differed in VASP by 0.04 eV, and 47 formation energies by 0.08 (root mean squares; 3 and 6% of that gap). From each method's conduction edge, 27 two-electron levels of added O, and of N, F or Cl in an O's place, lay on average 0.60 eV higher in r²SCAN than in the RPA with G₀W₀'s edge, and 0.42 higher in HSE06 (20 and 14% of G₀W₀'s gap). DD-PBE0's and HISS's differed from the RPA's by 2 and 4% of it (root mean squares).", "lab_check": "No energy or level of this defect in an amorphous film was compared with a measurement, so those and their trends with composition are unchecked. We found no sound measured energy of a peroxide of In, Ga or Zn. In crystals, the enthalpies of making Li₂O₂, SrO₂ and BaO₂ from their metals' oxides and O₂ were compared with measured ones, at 298 K and with r²SCAN's harmonic modes. HSE06's were too high by 0.29 eV for each added O (a root mean square; 49% of their size), which misses our bar of 0.2 eV, DD-PBE0's by 49%, HISS's by 41% and r²SCAN's by 27%. HSE06's changes between metals were off by 17% of the measured changes, within our bar of 50%. In crystalline β-Ga₂O₃ a spin resonance is put down to a hole that traps itself on one O, though that is disputed. r²SCAN's search found none there, which is a miss. HSE06's direct relaxation was added after that, and so doesn't count, but traps one, with its level 0.14 eV (3% of the gap) over the valence edge. HSE06's gap of amorphous InGaZnO₄ is 21% under measured ones, and DD-PBE0's and HISS's are 8 to 9% over.", "cell": {"atoms": "In24 Ga24 Zn24 O96", "side_Å": 13.43, "film's_density_g/cm³": 5.24}, "site": "cell 7, site 153, an O that was chosen for having the largest share of its cell's highest filled level in r²SCAN, though its defect then led to a lower form of the cell", "that_O_in_the_perfect_film": {"its_metals_(and_how_many_O_each_has)": "In at 2.06 Å (6 O), In at 2.08 Å (5 O), In at 2.09 Å (4 O)", "Bader_charge_e": -1.3, "electron's_potential_energy_over_the_mean_at_O_eV": 0.37}, "cell's_gap_eV": {"r²SCAN": 1.23, "HSE06": 2.36, "DD-PBE0": 3.61, "HISS": 3.21, "HSE06, relaxed": 2.41}, "calculated_static_permittivity_in_the_correction": 10.0, "charges": [{"charge": "+2", "starting_structures": "48, of which 7 shared their charge with a band, or had no bond to hold it", "it_is": "a peroxide ion", "bonds": ["O–O at 1.498 Å"], "its_anions": [{"atom": "O", "its_metals_(and_how_many_O_each_has)": "In at 2.13 Å (5 O), Zn at 2.16 Å (4 O)", "Bader_charge_e": -0.68}, {"atom": "O", "its_metals_(and_how_many_O_each_has)": "In at 2.09 Å (5 O), Zn at 2.10 Å (4 O)", "Bader_charge_e": -0.7}], "from_the_chosen_site_Å": 3.97, "film's_change": {"furthest_move": "O by 1.16 Å", "move_over_0.5_Å": "8 O, 2 Ga, 1 Zn and 3 In", "bonds_broken": "1 In–O, 3 Ga–O and 2 Zn–O", "bonds_made": "2 In–O, 2 Ga–O and 1 Zn–O"}, "its_own_atoms'_wavenumbers_cm⁻¹": [844, 500, 455, 263, 220, 178], "of_which_the_images'_correction_in_r²SCAN_eV": 0.5}, {"charge": "+1", "starting_structures": "12, of which 11 spread the hole over many atoms and 1 trapped their charge on other atoms", "no_form_in_r²SCAN": "r²SCAN found none here.", "the_hole_as_it_relaxed_in_HSE06_directly,_with_that_method's_lengths_and_spins": {"atoms_with_at_least_0.1_of_the_hole's_spin": [{"atom": "O", "its_metals_(and_how_many_O_each_has)": "Zn at 2.07 Å (4 O), Zn at 2.09 Å (3 O), In at 2.27 Å (5 O)"}], "from_the_chosen_site_Å": 2.91, "from_the_other_charges'_forms_Å": {"+2": 4.9}, "film's_change": {"furthest_move": "In by 0.25 Å"}}}], "notes": ["Adding this defect and undoing it lowered the cell by 0.40 eV in r²SCAN, so the search began again from the lower cell, in which the chosen O may have moved, and all values are counted from that.", "In r²SCAN the level (+2/0) is under the valence edge, so that charge's holes would rather be in the band."], "note_on_the_runs": "A run of rough relaxations has up to four, with the time of all and the steps of the longest.", "run_times": ["rough r²SCAN relaxations of a search, in our DFT code, 91 runs (168 atoms): 90 to 2,724 s each on 4 vCPUs (AMD EPYC, Intel Xeon).", "relaxations with a learned potential, and not DFT, 4 runs (168 atoms): 5 to 8 s each on one shared H100.", "r²SCAN relaxation and single point, in our DFT code, 5 runs (168 atoms): 193 to 512 s each on 8 vCPUs (AMD EPYC, AMD EPYC 9755, Intel Xeon).", "single points in HSE06, DD-PBE0, HISS, with the search for lower states, in our DFT code, 2 runs (168 atoms): 42 to 43 s each on one H100.", "HSE06 relaxation and single point, in our DFT code, 2 runs (168 atoms): 30 to 34 s each on one H100.", "r²SCAN force constants by finite differences, in our DFT code, 2 runs (168 atoms): 212 to 920 s each on 8 vCPUs (AMD EPYC, Intel Xeon).", "HSE06 relaxation and single point, in our DFT code (168 atoms): 3,111 s on 16 vCPUs (AMD EPYC 9R45).", "r²SCAN relaxation and single point, in our DFT code (168 atoms): 15 s on one H200.", "rough r²SCAN relaxations of a search, in our DFT code (168 atoms): 51 s on 8 vCPUs (AMD EPYC).", "single points in r²SCAN, HSE06, DD-PBE0, HISS, with the search for lower states, in our DFT code (168 atoms): 137 s on one H100.", "single points in HSE06, with the search for lower states, in our DFT code (168 atoms): 41 s on one H100."]}